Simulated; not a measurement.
{"step": "CH3CH2OH* → CH3CH2O* + H*", "covered_by": "CH2CHCHCH2*, 2 in the cell, or 2.0 a nm²", "face": "Ru(0001)", "about": "Part of a network of reactions for the thermal atomic layer deposition of Ru on itself. The slab was cut from the crystal at rev-vdW-DF2's lattice (a = 2.711, c = 4.276 Å), and is 6.4 Å thick, with its lowest 50% of atoms held. In rev-vdW-DF2's tests of this slab with Cl, CO and an adatom, a finer k-mesh than the energies' moved an energy of adsorption by up to 0.01 eV (0.5%), a wider cell (where the site was the same) by 0.01 eV (0.6%), and more held layers by 0.07 eV (3.3%), where the percentages are of those energies' mean size.", "method": "Plane-wave PAW DFT in our DFT code. rev-vdW-DF2 made the structures and vibrations, from starts that learned potentials proposed, and r²SCAN+rVV10, optB88-vdW and RPBE are single points on those structures. optB88-vdW is close kin to rev-vdW-DF2, so their agreement shows little. RPBE has no dispersion, so it binds large fragments too weakly, to the slab and to each other. A star marks what is adsorbed. Energies are electronic, with no zero-point energy unless they say so. PET-MAD ran with D3 dispersion. The slab is Ru64, with its lowest 32 atoms held, in a cell of 1.02 nm² by 25 Å, with a dipole correction. Its k-mesh is 2×2 shifted for structures and 3×3 shifted for energies, which are extrapolated from a Gaussian smearing of 0.2 eV. Each energy had a search for lower electronic states. rev-vdW-DF2's also tested for a magnet, and the other methods have spin only where it found one. In a bond or a structure the slab's atoms are marked (s) and the layer's (l), and z is from the slab's highest atom under the layer alone. Atoms count as bonded within 1.22 times the sum of their covalent radii plus 0.1 Å, and hollows of different stacking aren't told apart. Wavenumbers are with the slab held still, so by the reduced mass the stretch of a bond to one of its atoms is too low, by up to about half where that atom is much the lighter. The layer is held still too, so the stretch of a heavy atom's bond to one of its light atoms can be several times too low. The layer's copies are spectators, and whatever the equation names is added to them. Every structure has that same count, which stay whole on the slab but are arranged anew, and its energy is taken against the layer alone, as its own search arranged it, which needn't be the lowest way. What is added can squeeze the spectators into the rest of a small cell, which can cost more than on a wide face at this coverage. Only a metal atom that is added, bare or in a complex, may bond to spectators, and not if one of its ligands is their like. Any other bond to one counts as another species, and so as another step. Whether such a layer would form, or last at a process's temperature, isn't tested here. Each reactant and product is at its lowest found, in a cell of its own with the whole layer.", "the_layer_alone_in_rev-vdW-DF2": {"copies_by_their_bonds": {"C to 1 Ru (×2); C to 2 Ru; C to 3 Ru": 2}}, "search": "The learned potential PET-MAD began 18 scans and 40 guesses with the bonds half made, tried tops in 64 further arrangements of the spectators, and refined the lowest. DFT tried 3 of its lowest paths, and a lower one may exist. Moves between sites, of the spectators too, are taken to be faster than the step.", "known_errors": ["Against 15 barriers of small molecules on Ru, Rh, Ir and NiAl, derived from measurements (three are those of functionals that match molecular beams, one of them RPBE), the mean absolute error was 0.41 eV (46% of the mean size) in rev-vdW-DF2, 0.50 (55%) in r²SCAN+rVV10, 0.35 (39%) in optB88-vdW and 0.16 (18%) in RPBE. On average rev-vdW-DF2 put the 7 from the gas 0.56 eV (77%) too low, the 5 splittings on the surface 0.29 eV (31%) too low and the 3 recombinations 0.28 eV (22%) too high. In rev-vdW-DF2, 29 differences between them of over 0.2 eV (0.87 on average) were 58% off, and 86% had the right sign. So rev-vdW-DF2 missed our pass mark (0.2 eV and 25%, with differences under 50% off and 85% right in sign). RPBE met it. Trends between faces are barely tested. No measured case had a halogen, a precursor or a large ligand, or was on Mo or a silicide.", "That check is of clean faces. Among spectators only two values were checked, water's binding among O on Ru and CO's barrier to burning among O on Rh (with 0.44 of a layer, against the measured 0.5), and the mean absolute error was 0.18 eV (20% of the mean size) in rev-vdW-DF2, 0.33 (37%) in r²SCAN+rVV10, 0.18 (21%) in optB88-vdW and 0.27 (30%) in RPBE. These are too few for a pass.", "A lower arrangement may exist. A fragment that is no step's reactant has seldom had such a start.", "Of 161 random states and tops on covered faces, a search twice as long from another seed found one lower by over 0.1 eV for 29 (18%), by 1.12 eV at most, and only a higher one for 25. It found one for 1 of the 2 that had none.", "In 14 random cases with no spin in the narrower cells, VASP's r²SCAN+rVV10 gave the saddles' heights over their two ends within 0.008 eV of this program's on average (1.0% of their mean size), and 0.04 eV at worst."], "outcome": "The top is a saddle that was converged on DFT's forces, with a negative curvature along its mode. DFT relaxations from its two sides gave the structures before and after it. Those could stop at 0.05 eV/Å, so either may be a shelf and no true minimum.", "top_above_the_reactants_eV": {"covered": {"rev-vdW-DF2": 0.53, "r²SCAN+rVV10": 0.56, "optB88-vdW": 0.58, "RPBE": 0.68, "range": "0.15 eV, 26% of their mean size (0.05 eV without RPBE)"}, "clean": {"rev-vdW-DF2": 0.72, "r²SCAN+rVV10": 0.77, "optB88-vdW": 0.77, "RPBE": 0.85}}, "top_above_the_free_molecule_eV": {"covered": {"rev-vdW-DF2": -0.1, "r²SCAN+rVV10": -0.17, "optB88-vdW": -0.16, "RPBE": 0.9, "range": "1.07 eV, 322% of their mean size (0.07 eV without RPBE)", "signs": "differ, but only by RPBE's"}, "clean": {"rev-vdW-DF2": -0.12, "r²SCAN+rVV10": -0.25, "optB88-vdW": -0.11, "RPBE": 0.83}}, "top_above_the_products_eV": {"covered": {"rev-vdW-DF2": 1.24, "r²SCAN+rVV10": 1.36, "optB88-vdW": 1.28, "RPBE": 1.17, "range": "0.19 eV, 15% of their mean size (0.12 eV without RPBE)"}, "clean": {"rev-vdW-DF2": 1.47, "r²SCAN+rVV10": 1.6, "optB88-vdW": 1.47, "RPBE": 1.39}}, "reaction_energy_eV": {"covered": {"rev-vdW-DF2": -0.71, "r²SCAN+rVV10": -0.8, "optB88-vdW": -0.7, "RPBE": -0.49, "range": "0.31 eV, 46% of their mean size (0.10 eV without RPBE)", "signs": "agree"}, "clean": {"rev-vdW-DF2": -0.75, "r²SCAN+rVV10": -0.83, "optB88-vdW": -0.7, "RPBE": -0.54}}, "rise_of_the_top_from_the_clean_face_eV": {"rev-vdW-DF2": 0.02, "r²SCAN+rVV10": 0.07, "optB88-vdW": -0.05, "RPBE": 0.08, "range": "0.13 eV, of values near zero (0.12 eV without RPBE)", "signs": "differ"}, "rates": {"about": "By transition-state theory, at kT/h over the highest in free energy of the top and the two sides, with no tunnelling, diffusion or count of equivalent paths. Where two fragments meet, a constant is per site, and is to be multiplied by both coverages. The adsorbate's atoms vibrate harmonically on a rigid slab, with imaginary modes and those under 50 cm⁻¹ raised to that, which understates the entropy of what is loosely bound. They leave out the layer's own vibrations and the entropy of its arrangements.", "°C": [200, 300, 400], "forward": {"rev-vdW-DF2_zero_point_change_to_the_top_eV": -0.23, "rev-vdW-DF2_prefactor_over_the_top_at_300_°C_per_s": "3.7e+12", "log10_rate_constant_per_s": {"rev-vdW-DF2": [9.3, 9.9, 10.4], "r²SCAN+rVV10": [8.9, 9.6, 10.1], "optB88-vdW": [8.8, 9.5, 10.0], "RPBE": [7.7, 8.6, 9.3], "range": [1.6, 1.3, 1.1], "range_without_RPBE": [0.5, 0.4, 0.4]}}, "backward": {"rev-vdW-DF2_zero_point_change_to_the_top_eV": -0.11, "rev-vdW-DF2_prefactor_over_the_top_at_300_°C_per_s": "1.7e+13", "log10_rate_constant_per_s": {"rev-vdW-DF2": [1.1, 3.3, 4.8], "r²SCAN+rVV10": [-0.1, 2.3, 4.0], "optB88-vdW": [0.7, 3.0, 4.6], "RPBE": [1.9, 3.9, 5.4], "range": [2.0, 1.6, 1.4], "range_without_RPBE": [1.2, 1.0, 0.8]}}, "from_the_gas": {"about": "Of an ideal gas that is trapped at every collision, and then either leaves or takes this step, on 15 sites a nm². It assumes a free way to where the path begins, which may be a ready hole in the layer, so the real chance may be orders of magnitude lower.", "collisions_per_site_and_s_at_10_Pa": [12000.0, 11000.0, 10000.0], "log10_chance_per_collision_if_the_way_in_is_free": {"rev-vdW-DF2": [-0.9, -1.3, -1.5], "r²SCAN+rVV10": [-0.3, -0.7, -1.0], "optB88-vdW": [-0.4, -0.8, -1.1], "RPBE": [-11.6, -10.1, -9.0], "range": [11.3, 9.4, 8.0], "range_without_RPBE": [0.6, 0.6, 0.5]}}}, "in_rev-vdW-DF2": {"apart": {"CH3CH2OH*": "no bond to the slab", "CH3CH2O*": "O to 3 Ru", "H*": "H to 3 Ru"}, "along_the_path": {"before": {"eV_against_the_top_on_the_structures_mesh": -0.53, "parting_O8–H9_Å": 0.99, "bonded": "no bond to the slab"}, "top": {"eV_against_the_top_on_the_structures_mesh": 0.0, "parting_O8–H9_Å": 1.42, "bonded": "O to 1 Ru; H to 1 Ru"}, "after": {"eV_against_the_top_on_the_structures_mesh": -0.96, "parting_O8–H9_Å": 2.93, "bonded": "O to 2 Ru; H to 3 Ru"}}, "at_the_top": {"bonds_to_the_slab_Å": {"O8–Ru(s)": [2.17], "H9–Ru(s)": [1.92]}, "own_bonds_Å": {"C1–H2": 1.1, "C1–H3": 1.11, "C1–H4": 1.1, "C1–C5": 1.52, "C5–H6": 1.12, "C5–H7": 1.11, "C5–O8": 1.42}, "bader_charge_e": -0.41, "bader_charges_e": {"C1": 0.02, "H2": -0.01, "H3": -0.01, "H4": -0.01, "C5": 0.51, "H6": -0.02, "H7": -0.01, "O8": -0.99, "H9": 0.1}, "work_function_eV": {"the_layer_alone": 3.98, "with_it": 3.92}, "wavenumbers_cm-1": "1093i 54 68 106 147 207 254 333 417 558 765 855 873 1019 1068 1111 1232 1315 1341 1402 1411 1429 2661 2866 2879 2964 3000", "to_the_nearest_spectators_Å": ["H6–H(l) 2.57", "O8–H(l) 2.68"], "structure_Å": "C1 0.00 0.00 3.42; H2 -0.23 -0.88 4.04; H3 0.63 -0.34 2.57; H4 0.58 0.72 4.01; C5 -1.28 0.63 2.89; H6 -1.84 -0.13 2.28; H7 -1.95 0.92 3.72; O8 -1.01 1.78 2.11; H9 -2.12 2.12 1.29; Ru(s) -0.66 1.55 -0.02; Ru(s) -3.38 1.59 -0.05; H(l) -4.06 -1.38 2.63; H(l) 1.10 3.42 2.28"}}, "notes": ["CH3CH2OH* is bound differently on the clean face (O to 1 Ru), so the two faces' values are of unlike states.", "In RPBE the reactant lies above the free molecule at this structure, so barriers and rates from that state mean little there."], "doubts": ["The barrier to getting through the layer from the gas has no estimate here, and may be what limits this step."], "run_times": ["a search for a fragment's layers with the learned potential PET-MAD (124 atoms): 1,649 s on 16 vCPUs (AMD EPYC).", "anneals by molecular dynamics, and relaxations with a learned potential, and not DFT (84 atoms): 85 s on one shared H100.", "relaxations with a learned potential, and not DFT (84 atoms): 1 s on one shared H100.", "rev-vdW-DF2 relaxation of a slab in our DFT code, 4 runs (84 atoms): 66 to 121 s each on 16 vCPUs (AMD EPYC).", "rev-vdW-DF2 single point on a slab in our DFT code, with a search for lower electronic states, 3 runs (84 to 93 atoms): 29 to 258 s each on 16 vCPUs (AMD EPYC).", "a search for a fragment's poses with the learned potential PET-MAD (73 atoms): 153 s on 16 vCPUs (AMD EPYC).", "a search for a step's saddles with the learned potential PET-MAD, 2 runs (73 to 93 atoms): 774 to 1,044 s each on 16 vCPUs (AMD EPYC).", "a search for a fragment's poses among spectators with the learned potential PET-MAD (93 atoms): 561 s on 16 vCPUs (Intel Xeon).", "rev-vdW-DF2 search for a saddle and its ends in our DFT code, with the learned potential PET-MAD choosing the steps (93 atoms): 879 s on 16 vCPUs (Intel Xeon).", "r²SCAN+rVV10 single point on a slab in our DFT code, with a search for lower electronic states, 2 runs (84 to 93 atoms): 136 to 422 s each on 16 vCPUs (AMD EPYC, Intel Xeon).", "optB88-vdW single point on a slab in our DFT code, with a search for lower electronic states, 2 runs (84 to 93 atoms): 49 to 90 s each on 16 vCPUs (AMD EPYC, Intel Xeon).", "RPBE single point on a slab in our DFT code, with a search for lower electronic states, 2 runs (84 to 93 atoms): 37 to 115 s each on 16 vCPUs (AMD EPYC, Intel Xeon).", "rev-vdW-DF2 force constants of an adsorbate by finite differences in our DFT code, 2 runs (93 atoms): 530 to 637 s each on 16 vCPUs (AMD EPYC, Intel Xeon)."]}